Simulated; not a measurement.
{"formula": "COS", "space_group": "R3m", "property": "refractive index and optical absorption", "method": {"name": "r²SCAN+rVV10 by independent particles, moved to HSE06's gap, without excitons, local fields, phonons or spin–orbit coupling", "program": "dft", "known_error": "In our tests on three crystals of molecules or rare-gas atoms the refractive index was 6 to 9% too high, partly because their relaxed cells are denser than the measured ones."}, "notes": ["Local fields, which are strong in a molecule or a molecular ion, would lower the index most along its bonds, and can halve the birefringence, though they hardly changed a carbonate's.", "The onsets rest on HSE06's gap, which is too narrow in such crystals, and leave out excitons, which lower a real edge and so take back much of that error, or reverse it. In our two tests, that gap lay 0.3 and 0.4 eV above the measured edge of absorption.", "Coordinates of k are in the reciprocal axes of the conventional cell.", "The remaining notes are on the crystal's structure and ground state.", "In a crystal of molecules, the gap in r²SCAN+rVV10 was typically 35 to 45% narrower than by G₀W₀ in our tests."], "values": {"refractive_index_at_long_wavelengths": 1.76, "electronic_permittivity": 3.09, "refractive_index_at_589_nm": 1.8, "refractive_index_at_589_nm_by_polarisation": {"across c": 1.52, "along c": 2.26}, "birefringence_at_long_wavelengths": 0.681, "birefringence_at_589_nm": 0.745, "abbe_number": 26, "onset_of_direct_absorption_at_1_per_μm_eV": 6.07, "onset_above_band_gap_eV": 0.18, "onset_of_direct_absorption_at_10_per_μm_eV": 6.07, "direct_absorption_at_589_nm_per_μm": 0, "efficiency_of_an_ideal_solar_cell_0.5_μm_thick_by_direct_absorption_percent": 0.0}, "measured": ["Measured on OCS (R3m): refractive index 1.574 (film, at 670 nm, 50 K, two-angle laser interferometry)."], "structure": {"cell": {"a": 6.016, "c": 5.821}, "sites": [["C", "3a", 0, 0, 0], ["O", "3a", 0, 0, 0.1992], ["S", "3a", 0, 0, 0.7324]], "relaxed_in": "r²SCAN+rVV10", "starting_structure": "a calculated one from the Materials Project"}, "ground_state": {"method": "r²SCAN+rVV10", "program": "dft", "energy_above_hull_meV_per_atom": 162, "magnetic_order": "none"}, "notes_on_the_results": {"notes": ["Every transition is moved up by 0.90 eV, which makes the least direct gap 6.07 eV, as in HSE06. The band gap in HSE06 is 5.90 eV, and without phonons nothing is absorbed between the two.", "The transition across r²SCAN+rVV10's least direct gap, at a point near k = (0.46, 0, 0.31), is allowed: its Kane energy 2|p|²/m is 2.9 eV, as a mean over polarisations (0.05 across c and 8.6 along c).", "The polarisations' onsets lie close together: their spread, from where one reaches 1 per μm to where all do, is 0.01 eV.", "Up to 13 eV, the mean ε₂, smoothed, has peaks of 12 at 6.3 eV, 0.91 at 8.9 eV and 4.0 at 10.8 eV."]}, "run_times": {"this_property": ["HSE06 single point with band energies (3 atoms, 5×5×5 k-mesh, bands at 4 k-points): 7 s on 16 vCPUs (AMD EPYC).", "r²SCAN+rVV10 single point with independent-particle optics, 2 runs (3 atoms, 7×7×7 k-mesh): 7 s (1 k-point for the optics, 8 empty bands) and 15 s (13 empty bands) on 4 vCPUs (AMD EPYC).", "Together these used 3.3 vCPU-minutes."]}}